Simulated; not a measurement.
{"series": "Wet etching of SiH(OH)–Si on an edge of a ten-atom cage cut from silicon and capped with H, as on a (100) face, with 3 further water molecules", "what_changes": "the etchant", "about": "These values are gathered from the members' own records, and the series may have further members that aren't given here. A pair of members is compared in the methods that have both. The methods disagree on it if two put it in opposite orders, each by more than any stated margin, and it's otherwise too close to tell if one is within that margin. Signs are counted likewise. A percentage is null where the mean size is within the margin. Agreement between methods doesn't show that they're right.", "quantities": [{"quantity": "the free-energy barrier at 25 °C, in kJ/mol, as the largest rise from the separate reactants, their complex or an intermediate", "methods_and_checks": ["Each cluster is a free molecule, whose name gives the bond that breaks after a dash, or as atoms 1 and 2 of its SMILES, and one step's rate isn't a film's etch rate. The functionals' values are def2-TZVPD single points by PySCF 2.15.1, in SMD water unless another continuum is named, on B3LYP-D4's structures, which a learned potential proposed, and with B3LYP-D4's vibrations. Any CCSD(T) is Psi4 1.11's DLPNO, with MP2's correction to the basis limit and ωB97M-V's solvation. The separate reactants are the cluster alone, and the etchant with its waters, each at 1 mol/L but for water, which is pure. Every method's barrier is along the path whose top is the lowest found by ωB97M-V, though it may start from a minimum beside that path, and every method's highest free energy is on that same path, which needn't be the lowest by the other methods. These calculations missed their check against measurements. ωB97M-V's barriers are 13 kJ/mol (17%) off on average for molecules in water, and order 49 of 53 clearly different pairs rightly, but its differences are about as far off as the measured ones are large. Against films' etch rates it's 27 kJ/mol (30%) off for Si, Ge and their compounds, and 44 (54%) too low for metals' oxides. It orders only 24 of 35 clear pairs of films rightly, and wrongly makes nitride faster than silica in dilute HF, and Ge slower than Si in H₂O₂.", {"for": ["OH⁻", "H₃O⁺ (hydrolysis)", "water, helped by H₃PO₄", "water, helped by NH₃", "OH⁻ with N(CH₃)₄⁺"], "about": "Water's own path also runs in such a bath, so a barrier above water's doesn't mean that this etchant slows the step."}, {"for": ["H₃O⁺ (hydrolysis)"], "about": "H₃O⁺ has to stay beside the bond, and one of its own few waters attacks, so its barrier is probably higher than in a bath. "}, {"for": ["HF with H₃O⁺", "F⁻ with NH₄⁺", "HF₂⁻ with NH₄⁺", "OH⁻ with N(CH₃)₄⁺", "H₂O₂ with HF, as an oxidant", "H₂O₂ with F⁻, as an oxidant", "H₂O₂ with HCl, as an oxidant", "peracetic acid with HF, as an oxidant", "H₂SO₅, as an oxidant"], "about": "The etchant's parts start together, and the cost of bringing them together from a dilute bath is left out."}, {"for": ["H₂O₂, as an oxidant", "peracetic acid, as an oxidant", "H₂O₂ with HF, as an oxidant", "H₂O₂ with F⁻, as an oxidant", "H₂O₂ with HCl, as an oxidant", "peracetic acid with HF, as an oxidant", "H₂SO₅, as an oxidant"], "about": "In our oxidations by peroxides, ωB97M-V is on average 14 kJ/mol (about 12% of the barrier) above CCSD(T) at 100 highest saddles whose O–O is over 1.7 Å, by up to 49, but on average level with it at 292 shorter ones. So a barrier with a long O–O is probably too high, and its choice between two mechanisms with unlike O–O lengths is unreliable."}, {"for": ["H₂O₂, as an oxidant", "peracetic acid, as an oxidant", "H₂O₂ with HF, as an oxidant", "H₂O₂ with F⁻, as an oxidant", "H₂O₂ with HCl, as an oxidant", "peracetic acid with HF, as an oxidant", "H₂SO₅, as an oxidant", "ClO⁻, as an oxidant"], "about": "The products' complex is the lowest oxidised form that was found, which may lie further steps beyond the last saddle."}, {"for": ["ClO⁻, as an oxidant"], "about": "The search sought only the transfer of the oxidant's O, and not of its Cl, which may be much faster."}], "members": [{"member": "water", "note": "Direct.", "ωB97M-V": 78.9, "PBE0-D3(BJ)": 74.3, "r²SCAN-D4": 71.0, "LC-ωPBE-D3(BJ)": 92.1, "ωB97M-V in C-PCM": 86.3}, {"member": "OH⁻", "note": "Associative.", "ωB97M-V": 57.0, "PBE0-D3(BJ)": 65.8, "r²SCAN-D4": 60.0, "LC-ωPBE-D3(BJ)": 59.9, "ωB97M-V in C-PCM": 56.5}, {"member": "H₃O⁺ (hydrolysis)", "note": "Direct.", "PBE0-D3(BJ)": 133.6, "r²SCAN-D4": 133.0, "LC-ωPBE-D3(BJ)": 152.0, "ωB97M-V in C-PCM": 156.5}, {"member": "HF", "note": "Associative.", "ωB97M-V": 66.6, "PBE0-D3(BJ)": 72.2, "r²SCAN-D4": 69.0, "LC-ωPBE-D3(BJ)": 89.8, "ωB97M-V in C-PCM": 80.0}, {"member": "F⁻", "note": "Associative.", "ωB97M-V": 44.6, "PBE0-D3(BJ)": 57.1, "r²SCAN-D4": 45.4, "LC-ωPBE-D3(BJ)": 68.9, "ωB97M-V in C-PCM": 44.3}, {"member": "HF₂⁻", "note": "Associative. Its record lists a doubt.", "ωB97M-V": 61.1, "PBE0-D3(BJ)": 67.8, "r²SCAN-D4": 57.5, "LC-ωPBE-D3(BJ)": 92.0, "ωB97M-V in C-PCM": 57.5}, {"member": "HF with H₃O⁺", "note": "Associative. Its zero leaves out the coming together of HF and H₃O⁺ from a dilute bath, whose free energy is +21 kJ/mol by ωB97M-V at 1 mol/L, from three waters round each.", "ωB97M-V": 94.4, "PBE0-D3(BJ)": 102.7, "r²SCAN-D4": 102.6, "LC-ωPBE-D3(BJ)": 120.5, "ωB97M-V in C-PCM": 119.3}, {"member": "F⁻ with NH₄⁺", "note": "Associative. Its zero leaves out the coming together of F⁻ and NH₄⁺ from a dilute bath, whose free energy is −6 kJ/mol by ωB97M-V at 1 mol/L, from three waters round each.", "ωB97M-V": 53.7, "PBE0-D3(BJ)": 58.7, "r²SCAN-D4": 59.3, "LC-ωPBE-D3(BJ)": 81.2, "ωB97M-V in C-PCM": 49.0}, {"member": "HF₂⁻ with NH₄⁺", "note": "Associative. Its zero leaves out the coming together of HF₂⁻ and NH₄⁺ from a dilute bath, whose free energy is +11 kJ/mol by ωB97M-V at 1 mol/L, from three waters round each.", "ωB97M-V": 61.6, "PBE0-D3(BJ)": 66.6, "r²SCAN-D4": 62.7, "LC-ωPBE-D3(BJ)": 86.1, "ωB97M-V in C-PCM": 65.5}, {"member": "water, helped by H₃PO₄", "note": "Associative.", "ωB97M-V": 93.6, "PBE0-D3(BJ)": 94.3, "r²SCAN-D4": 92.8, "LC-ωPBE-D3(BJ)": 111.8, "ωB97M-V in C-PCM": 106.0}, {"member": "water, helped by NH₃", "note": "Direct. Its record lists a doubt.", "ωB97M-V": 47.3, "PBE0-D3(BJ)": 41.3, "r²SCAN-D4": 36.1, "LC-ωPBE-D3(BJ)": 50.5, "ωB97M-V in C-PCM": 53.7}, {"member": "OH⁻ with N(CH₃)₄⁺", "note": "Associative. Its zero leaves out the coming together of C₄H₁₂N⁺ and OH⁻ from a dilute bath, whose free energy is +6 kJ/mol by ωB97M-V at 1 mol/L, from three waters round each.", "ωB97M-V": 50.9, "PBE0-D3(BJ)": 59.6, "r²SCAN-D4": 55.3, "LC-ωPBE-D3(BJ)": 52.0, "ωB97M-V in C-PCM": 43.9}, {"member": "NH₂O⁻", "note": "Associative.", "ωB97M-V": 42.7, "PBE0-D3(BJ)": 43.8, "r²SCAN-D4": 40.6, "LC-ωPBE-D3(BJ)": 41.5, "ωB97M-V in C-PCM": 41.4}, {"member": "H₂O₂, as an oxidant", "note": "Oxidation in several steps.", "ωB97M-V": 84.6, "PBE0-D3(BJ)": 75.8, "LC-ωPBE-D3(BJ)": 105.7, "ωB97M-V in C-PCM": 85.1}, {"member": "peracetic acid, as an oxidant", "note": "Oxidation in several steps. Its record lists a doubt.", "ωB97M-V": 78.5, "PBE0-D3(BJ)": 73.7, "r²SCAN-D4": 59.8, "LC-ωPBE-D3(BJ)": 99.5, "ωB97M-V in C-PCM": 89.1}, {"member": "H₂O₂ with HF, as an oxidant", "note": "Oxidation in several steps. Its zero leaves out the coming together of HF and H₂O₂ from a dilute bath, whose free energy is +10 kJ/mol by ωB97M-V at 1 mol/L, from three waters round each.", "ωB97M-V": 73.8, "PBE0-D3(BJ)": 67.2, "r²SCAN-D4": 52.6, "LC-ωPBE-D3(BJ)": 92.1, "ωB97M-V in C-PCM": 75.2}, {"member": "H₂O₂ with F⁻, as an oxidant", "note": "Oxidation in several steps. Its zero leaves out the coming together of F⁻ and H₂O₂ from a dilute bath, whose free energy is −6 kJ/mol by ωB97M-V at 1 mol/L, from three waters round each.", "ωB97M-V": 75.8, "LC-ωPBE-D3(BJ)": 98.9}, {"member": "H₂O₂ with HCl, as an oxidant", "note": "Oxidation in several steps. Its zero leaves out the coming together of Cl⁻, H₃O⁺ and H₂O₂ from a dilute bath, whose free energy is +42 kJ/mol by ωB97M-V at 1 mol/L, from three waters round each.", "ωB97M-V": 101.5, "PBE0-D3(BJ)": 94.8, "r²SCAN-D4": 74.5, "LC-ωPBE-D3(BJ)": 113.7, "ωB97M-V in C-PCM": 107.8}, {"member": "peracetic acid with HF, as an oxidant", "note": "Oxidation in several steps. Its zero leaves out the coming together of C₂H₄O₃ and HF from a dilute bath, whose free energy is +7 kJ/mol by ωB97M-V at 1 mol/L, from three waters round each.", "ωB97M-V": 72.4, "PBE0-D3(BJ)": 70.9, "LC-ωPBE-D3(BJ)": 84.7, "ωB97M-V in C-PCM": 86.2}, {"member": "H₂SO₅, as an oxidant", "note": "Oxidation in several steps. Its zero leaves out the coming together of HSO₅⁻ and H₃O⁺ from a dilute bath, whose free energy is +20 kJ/mol by ωB97M-V at 1 mol/L, from three waters round each.", "ωB97M-V": 104.0, "PBE0-D3(BJ)": 91.0, "LC-ωPBE-D3(BJ)": 116.2, "ωB97M-V in C-PCM": 118.2}, {"member": "ClO⁻, as an oxidant", "note": "Oxidation in several steps.", "ωB97M-V": 37.3, "PBE0-D3(BJ)": 42.1, "r²SCAN-D4": 34.3, "LC-ωPBE-D3(BJ)": 58.3}]}, {"quantity": "the path's highest free energy above the separate reactants at 25 °C, in kJ/mol", "methods_and_checks": ["Each cluster is a free molecule, whose name gives the bond that breaks after a dash, or as atoms 1 and 2 of its SMILES, and one step's rate isn't a film's etch rate. The functionals' values are def2-TZVPD single points by PySCF 2.15.1, in SMD water unless another continuum is named, on B3LYP-D4's structures, which a learned potential proposed, and with B3LYP-D4's vibrations. Any CCSD(T) is Psi4 1.11's DLPNO, with MP2's correction to the basis limit and ωB97M-V's solvation. The separate reactants are the cluster alone, and the etchant with its waters, each at 1 mol/L but for water, which is pure. Every method's barrier is along the path whose top is the lowest found by ωB97M-V, though it may start from a minimum beside that path, and every method's highest free energy is on that same path, which needn't be the lowest by the other methods. These calculations missed their check against measurements. ωB97M-V's barriers are 13 kJ/mol (17%) off on average for molecules in water, and order 49 of 53 clearly different pairs rightly, but its differences are about as far off as the measured ones are large. Against films' etch rates it's 27 kJ/mol (30%) off for Si, Ge and their compounds, and 44 (54%) too low for metals' oxides. It orders only 24 of 35 clear pairs of films rightly, and wrongly makes nitride faster than silica in dilute HF, and Ge slower than Si in H₂O₂.", {"for": ["OH⁻", "H₃O⁺ (hydrolysis)", "water, helped by H₃PO₄", "water, helped by NH₃", "OH⁻ with N(CH₃)₄⁺"], "about": "Water's own path also runs in such a bath, so a barrier above water's doesn't mean that this etchant slows the step."}, {"for": ["H₃O⁺ (hydrolysis)"], "about": "H₃O⁺ has to stay beside the bond, and one of its own few waters attacks, so its barrier is probably higher than in a bath. "}, {"for": ["HF with H₃O⁺", "F⁻ with NH₄⁺", "HF₂⁻ with NH₄⁺", "OH⁻ with N(CH₃)₄⁺", "H₂O₂ with HF, as an oxidant", "H₂O₂ with F⁻, as an oxidant", "H₂O₂ with HCl, as an oxidant", "peracetic acid with HF, as an oxidant", "H₂SO₅, as an oxidant"], "about": "The etchant's parts start together, and the cost of bringing them together from a dilute bath is left out."}, {"for": ["H₂O₂, as an oxidant", "peracetic acid, as an oxidant", "H₂O₂ with HF, as an oxidant", "H₂O₂ with F⁻, as an oxidant", "H₂O₂ with HCl, as an oxidant", "peracetic acid with HF, as an oxidant", "H₂SO₅, as an oxidant"], "about": "In our oxidations by peroxides, ωB97M-V is on average 14 kJ/mol (about 12% of the barrier) above CCSD(T) at 100 highest saddles whose O–O is over 1.7 Å, by up to 49, but on average level with it at 292 shorter ones. So a barrier with a long O–O is probably too high, and its choice between two mechanisms with unlike O–O lengths is unreliable."}, {"for": ["H₂O₂, as an oxidant", "peracetic acid, as an oxidant", "H₂O₂ with HF, as an oxidant", "H₂O₂ with F⁻, as an oxidant", "H₂O₂ with HCl, as an oxidant", "peracetic acid with HF, as an oxidant", "H₂SO₅, as an oxidant", "ClO⁻, as an oxidant"], "about": "The products' complex is the lowest oxidised form that was found, which may lie further steps beyond the last saddle."}, {"for": ["ClO⁻, as an oxidant"], "about": "The search sought only the transfer of the oxidant's O, and not of its Cl, which may be much faster."}], "members": [{"member": "water", "ωB97M-V": 78.9, "PBE0-D3(BJ)": 74.3, "r²SCAN-D4": 71.0, "LC-ωPBE-D3(BJ)": 92.1, "ωB97M-V in C-PCM": 86.3}, {"member": "OH⁻", "ωB97M-V": 36.6, "PBE0-D3(BJ)": 43.5, "r²SCAN-D4": 34.7, "LC-ωPBE-D3(BJ)": 43.9, "ωB97M-V in C-PCM": 35.4}, {"member": "H₃O⁺ (hydrolysis)", "PBE0-D3(BJ)": 133.6, "r²SCAN-D4": 133.0, "LC-ωPBE-D3(BJ)": 152.0, "ωB97M-V in C-PCM": 156.5}, {"member": "HF", "ωB97M-V": 66.6, "PBE0-D3(BJ)": 72.2, "r²SCAN-D4": 69.0, "LC-ωPBE-D3(BJ)": 89.8, "ωB97M-V in C-PCM": 80.0}, {"member": "F⁻", "ωB97M-V": 44.6, "PBE0-D3(BJ)": 57.1, "r²SCAN-D4": 45.4, "LC-ωPBE-D3(BJ)": 68.9, "ωB97M-V in C-PCM": 44.3}, {"member": "HF₂⁻", "ωB97M-V": 61.1, "PBE0-D3(BJ)": 67.8, "r²SCAN-D4": 57.5, "LC-ωPBE-D3(BJ)": 92.0, "ωB97M-V in C-PCM": 57.5}, {"member": "HF with H₃O⁺", "ωB97M-V": 94.4, "PBE0-D3(BJ)": 102.7, "r²SCAN-D4": 102.6, "LC-ωPBE-D3(BJ)": 120.5, "ωB97M-V in C-PCM": 119.3}, {"member": "F⁻ with NH₄⁺", "ωB97M-V": 53.7, "PBE0-D3(BJ)": 58.7, "r²SCAN-D4": 59.3, "LC-ωPBE-D3(BJ)": 81.2, "ωB97M-V in C-PCM": 49.0}, {"member": "HF₂⁻ with NH₄⁺", "ωB97M-V": 61.6, "PBE0-D3(BJ)": 66.6, "r²SCAN-D4": 62.7, "LC-ωPBE-D3(BJ)": 86.1, "ωB97M-V in C-PCM": 65.5}, {"member": "water, helped by H₃PO₄", "ωB97M-V": 93.6, "PBE0-D3(BJ)": 94.3, "r²SCAN-D4": 92.8, "LC-ωPBE-D3(BJ)": 111.8, "ωB97M-V in C-PCM": 106.0}, {"member": "water, helped by NH₃", "ωB97M-V": 47.3, "PBE0-D3(BJ)": 41.3, "r²SCAN-D4": 36.1, "LC-ωPBE-D3(BJ)": 50.5, "ωB97M-V in C-PCM": 53.7}, {"member": "OH⁻ with N(CH₃)₄⁺", "ωB97M-V": 26.4, "PBE0-D3(BJ)": 33.8, "r²SCAN-D4": 28.5, "LC-ωPBE-D3(BJ)": 32.2, "ωB97M-V in C-PCM": 22.4}, {"member": "NH₂O⁻", "ωB97M-V": 26.7, "PBE0-D3(BJ)": 25.8, "r²SCAN-D4": 21.2, "LC-ωPBE-D3(BJ)": 31.4, "ωB97M-V in C-PCM": 25.0}, {"member": "H₂O₂, as an oxidant", "ωB97M-V": 84.6, "PBE0-D3(BJ)": 75.8, "LC-ωPBE-D3(BJ)": 105.7, "ωB97M-V in C-PCM": 85.1}, {"member": "peracetic acid, as an oxidant", "ωB97M-V": 78.5, "PBE0-D3(BJ)": 73.7, "r²SCAN-D4": 59.8, "LC-ωPBE-D3(BJ)": 99.5, "ωB97M-V in C-PCM": 89.1}, {"member": "H₂O₂ with HF, as an oxidant", "ωB97M-V": 73.8, "PBE0-D3(BJ)": 67.2, "r²SCAN-D4": 52.6, "LC-ωPBE-D3(BJ)": 92.1, "ωB97M-V in C-PCM": 75.2}, {"member": "H₂O₂ with F⁻, as an oxidant", "ωB97M-V": 75.8, "LC-ωPBE-D3(BJ)": 98.9}, {"member": "H₂O₂ with HCl, as an oxidant", "ωB97M-V": 101.5, "PBE0-D3(BJ)": 94.8, "r²SCAN-D4": 74.5, "LC-ωPBE-D3(BJ)": 113.7, "ωB97M-V in C-PCM": 107.8}, {"member": "peracetic acid with HF, as an oxidant", "ωB97M-V": 72.4, "PBE0-D3(BJ)": 70.9, "LC-ωPBE-D3(BJ)": 84.7, "ωB97M-V in C-PCM": 86.2}, {"member": "H₂SO₅, as an oxidant", "ωB97M-V": 104.0, "PBE0-D3(BJ)": 91.0, "LC-ωPBE-D3(BJ)": 116.2, "ωB97M-V in C-PCM": 118.2}, {"member": "ClO⁻, as an oxidant", "ωB97M-V": 37.3, "PBE0-D3(BJ)": 42.1, "r²SCAN-D4": 34.3, "LC-ωPBE-D3(BJ)": 58.3}]}, {"quantity": "the free energy of the whole reaction with the neutral reagent, between separate molecules with no explicit water at 25 °C, in kJ/mol", "methods_and_checks": ["Each cluster is a free molecule, whose name gives the bond that breaks after a dash, or as atoms 1 and 2 of its SMILES, and one step's rate isn't a film's etch rate. The functionals' values are def2-TZVPD single points by PySCF 2.15.1, in SMD water unless another continuum is named, on B3LYP-D4's structures, which a learned potential proposed, and with B3LYP-D4's vibrations. Any CCSD(T) is Psi4 1.11's DLPNO, with MP2's correction to the basis limit and ωB97M-V's solvation. The separate reactants are the cluster alone, and the etchant with its waters, each at 1 mol/L but for water, which is pure.", "Against eight measured equilibria, ωB97M-V's net reactions are 28 kJ/mol (109%) too favourable for the four in which HF replaces a borate's OH, and 6 (47%) off on average for the rest.", {"for": ["HF"], "about": "Against the NBS tables (Wagman et al., J. Phys. Chem. Ref. Data 11, Suppl. 2, 1982), ωB97M-V in SMD hydrates a lone HF 14 kJ/mol (43%) too weakly, and a water 4 kJ/mol (16%) too strongly, which by itself makes the side with HF too high."}], "members": [{"member": "water", "ωB97M-V": -61.0, "PBE0-D3(BJ)": -39.6, "r²SCAN-D4": -53.5, "LC-ωPBE-D3(BJ)": -46.1, "CCSD(T)": -51.1, "ωB97M-V in C-PCM": -61.1}, {"member": "HF", "ωB97M-V": -93.8, "PBE0-D3(BJ)": -69.3, "r²SCAN-D4": -87.3, "LC-ωPBE-D3(BJ)": -76.8, "CCSD(T)": -83.5, "ωB97M-V in C-PCM": -92.9}, {"member": "H₂O₂, as an oxidant", "ωB97M-V": -499.3, "PBE0-D3(BJ)": -472.2, "r²SCAN-D4": -487.7, "LC-ωPBE-D3(BJ)": -487.4, "CCSD(T)": -504.1, "ωB97M-V in C-PCM": -501.4}, {"member": "peracetic acid, as an oxidant", "ωB97M-V": -502.6, "PBE0-D3(BJ)": -473.2, "r²SCAN-D4": -481.6, "LC-ωPBE-D3(BJ)": -491.8, "CCSD(T)": -504.8, "ωB97M-V in C-PCM": -502.8}, {"member": "H₂SO₅, as an oxidant", "ωB97M-V": -521.5, "PBE0-D3(BJ)": -494.2, "r²SCAN-D4": -502.3, "LC-ωPBE-D3(BJ)": -513.2, "CCSD(T)": -524.0, "ωB97M-V in C-PCM": -522.6}], "agreement": {"margin": 4.0, "all methods": {"on_each_member's_sign": {"agree": 5, "disagree": 0}, "on_each_pair's_order": {"agree": 9, "disagree": 1}}, "PBE0-D3(BJ) against ωB97M-V": {"on_each_member's_sign": {"agree": 5, "disagree": 0}, "on_each_pair's_order": {"agree": 9, "disagree": 0, "too_close_to_tell": 1}, "mean_difference": 25.9, "mean_absolute_difference_as_percent_of_the_mean_size": 7.7, "mean_absolute_difference_in_changes_between_members_as_percent_of_their_mean_size": 1.4}, "r²SCAN-D4 against ωB97M-V": {"on_each_member's_sign": {"agree": 5, "disagree": 0}, "on_each_pair's_order": {"agree": 9, "disagree": 0, "too_close_to_tell": 1}, "mean_difference": 13.2, "mean_absolute_difference_as_percent_of_the_mean_size": 3.9, "mean_absolute_difference_in_changes_between_members_as_percent_of_their_mean_size": 3.1}, "LC-ωPBE-D3(BJ) against ωB97M-V": {"on_each_member's_sign": {"agree": 5, "disagree": 0}, "on_each_pair's_order": {"agree": 9, "disagree": 0, "too_close_to_tell": 1}, "mean_difference": 12.6, "mean_absolute_difference_as_percent_of_the_mean_size": 3.7, "mean_absolute_difference_in_changes_between_members_as_percent_of_their_mean_size": 1.6}, "CCSD(T) against ωB97M-V": {"on_each_member's_sign": {"agree": 5, "disagree": 0}, "on_each_pair's_order": {"agree": 9, "disagree": 0, "too_close_to_tell": 1}, "mean_difference": 2.14, "mean_absolute_difference_as_percent_of_the_mean_size": 1.8, "mean_absolute_difference_in_changes_between_members_as_percent_of_their_mean_size": 3.2}, "ωB97M-V in C-PCM against ωB97M-V": {"on_each_member's_sign": {"agree": 5, "disagree": 0}, "on_each_pair's_order": {"agree": 9, "disagree": 0, "too_close_to_tell": 1}, "mean_difference": -0.52, "mean_absolute_difference_as_percent_of_the_mean_size": 0.3, "mean_absolute_difference_in_changes_between_members_as_percent_of_their_mean_size": 0.5}}}]}